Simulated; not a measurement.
{"title": "NH₂* → NH* + H*, at two bonded surface atoms (Si–NH₂ and bare C) on otherwise H-covered 4H-SiC(11-20)", "sort": "decomposition of an adsorbed fragment", "process": "epitaxy on 4H-SiC from the vapour, or its doping, pretreatment or contamination", "equation": "NH₂* → NH* + H*", "surface": "H-covered 4H-SiC(11-20): the unreconstructed a-plane. Each dangling bond bears H, except at the reacting site. The site is two bonded surface atoms (Si and C), of which the first bears NH₂ and the second nothing. What it costs to uncover a site isn't counted. In the equation, * marks a group on the surface.", "series": [{"series": "decomposition of an adsorbed fragment, as the reaction changes (crystal: 4H-SiC; face: (11-20); cover of the other sites: H; site: two bonded surface atoms; other atom's group: nothing)", "what_changes": "the reaction", "here": "NH₂* → NH* + H*, at two bonded surface atoms (Si–NH₂ and bare C)"}, {"series": "decomposition of an adsorbed fragment, as the face changes (reaction: NH₂* → NH* + H*; crystal: 4H-SiC; cover of the other sites: H; other atom's group: nothing)", "what_changes": "the face", "here": "(11-20), at two bonded surface atoms (Si–NH₂ and bare C)"}], "method": {"slab": "The slab has 5 atomic layers, and was built at the bulk's r²SCAN+rVV10 lattice constants. Its lowest layer is held, as is the underside's ending of H. The top's reconstruction and cover were chosen, and weren't tested against others. For this record DFT relaxed all but the 32 held atoms of the slab's 113 (Si₄₀C₄₀H₃₂N), in a periodic cell of 10.65 by 10.07 Å at 90° (1.07 nm²) that is 22.5 Å high.", "dft": "Plane-wave PAW DFT in our DFT code, with a cutoff of 510 eV (around which the plane waves fade out), a 2×2 mesh of k-points shifted from Γ by 0.5 and 0.5 of a step, Gaussian smearing of 0.02 eV and a dipole correction. Structures were converged on r²SCAN+rVV10's own forces, to 0.03 eV/Å unless a doubt says otherwise, by our optimiser, in which a learned potential only chooses the next point. Each energy is then a single point with a search for lower electronic states, magnetic ones included. The values in HSE06-D3(BJ), rev-vdW-DF2, RPBE and ωB97M-V are such single points on r²SCAN+rVV10's structures, and not those methods' own minima or saddles. RPBE has no dispersion term, so can put a state that dispersion binds, as it does a large adsorbed molecule, far too high.", "search": "Paths were searched with the potential PET-MAD (PET-MAD-S 1.6, learned from r²SCAN without spin), with D3(BJ) added. From 1 choice of reacting atoms it relaxed 95 poses with the bonds half made, tried to climb from 1 of them to saddles, and drove the bonds from 10 other starts, and found 11 paths, repeats included. One of the lowest paths was then tried in DFT. Each saddle has a negative curvature in DFT, and was followed down on both sides. A lower path, or another reaction altogether, may exist.", "clusters": "A value “on a cluster” is the slab's in ωB97M-V, plus the named method's less ωB97M-V's on CH10NSi3, which is cut from each structure around the reacting atoms, with H on its 7 cut bonds. A gas is its own cluster. Those runs are our DFT code's, all-electron and scalar-relativistic, with the functionals in x2c-TZVPPall with added diffuse functions, and with no counterpoise correction. CCSD(T) is on restricted Hartree–Fock orbitals, with a frozen core and frozen natural orbitals, in x2c-TZVPPall, and MP2 adds the step to x2c-QZVPPall with diffuse functions, without extrapolating. Whatever the cluster leaves out, such as most of a molecule's binding by dispersion, stays the hybrid's. As a test of the cut, the change from r²SCAN+rVV10 to ωB97M-V in the barrier differs by 0.02 eV between cluster and slab, or 1% of that value.", "zero_point_terms": "They are harmonic, from the vibrations of 8 atoms at and around the reacting bonds, with all the others held. Each is for r²SCAN+rVV10's own states, and needn't suit a method whose value is between others.", "warnings": "The optimiser's points go through the program's interface for dynamics, which can warn of a trajectory's energy whenever the search jumps to an unrelated structure. A real change of electronic state at a given structure shows against its single point, and is then listed as a doubt."}, "known_errors": ["This sort of step missed our check against measurements. Against a barrier that we estimated from the measured lifetime of SiH₃ on Si(001) and an assumed prefactor, with zero-point terms added and the lowest of our mechanisms, r²SCAN+rVV10 was 0.34 eV too low (36% of its size). On the same structures the error was 0.34 eV (37%) in HSE06-D3(BJ), 0.53 eV (56%) in rev-vdW-DF2, 0.40 eV (43%) in RPBE.", "In 94 random steps of this kind, a second search with two to four times the tries found a path more than 0.1 eV lower, or one with no barrier, in 6, where barriers averaged 1.0 eV. Six slower ones hadn't ended, and neither search can find a mechanism that wasn't among its routes.", "On our structures, mostly of non-metals, VASP's single points repeated 133 of r²SCAN+rVV10's barriers to 0.008 eV on average (1% of their mean size), and 159 reaction energies to 0.012 eV (1%). A finer k-mesh moved such values by under 0.01 eV on average (under 1%), and by 0.17 eV at most.", "Energies are electronic ones, extrapolated to no smearing, with no zero-point, thermal or entropy terms and no spin–orbit coupling. They hold for this slab and coverage, and the slab's size wasn't varied for this case."], "reacting_bonds": {"site_and_mechanism": "the group's H moves to a surface C atom that is bonded to its site", "bonds_to_form": ["H112–C8"], "bonds_to_break": ["N111–H112"]}, "outcome": "One saddle was found on the path.", "values": [{"quantity": "barrier", "definition": "The energy of the saddle less that of the surface before the step.", "eV": {"r²SCAN+rVV10": 2.23, "CCSD(T) on a cluster": 2.34, "HSE06-D3(BJ)": 2.26, "rev-vdW-DF2": 2.08, "RPBE": 2.09, "ωB97M-V": 2.36}, "agreement": "The slab's 4 methods with dispersion span 0.28 eV, or 13% of r²SCAN+rVV10's value.", "zero_point_term_to_add_eV": {"r²SCAN+rVV10": -0.16}}, {"quantity": "reverse barrier", "definition": "The energy of the saddle less that of the path's end.", "eV": {"r²SCAN+rVV10": 1.82, "CCSD(T) on a cluster": 1.96, "HSE06-D3(BJ)": 1.85, "rev-vdW-DF2": 1.66, "RPBE": 1.69, "ωB97M-V": 1.99}, "agreement": "The slab's 4 methods with dispersion span 0.33 eV, or 18% of r²SCAN+rVV10's value.", "zero_point_term_to_add_eV": {"r²SCAN+rVV10": -0.1}}, {"quantity": "reaction energy", "definition": "The energy of the path's end less that of the surface before the step. It's negative where the step releases energy. The product is the minimum in which this path ends, and may not be the lowest.", "eV": {"r²SCAN+rVV10": 0.41, "CCSD(T) on a cluster": 0.38, "HSE06-D3(BJ)": 0.41, "rev-vdW-DF2": 0.41, "RPBE": 0.41, "ωB97M-V": 0.37}, "agreement": "The slab's 4 methods with dispersion agree on the sign, and span 0.04 eV, or 10% of r²SCAN+rVV10's value. RPBE, without dispersion, has the same sign as r²SCAN+rVV10.", "zero_point_term_to_add_eV": {"r²SCAN+rVV10": -0.06}}], "rate_constants": {"about": "log₁₀ of rates in s⁻¹ over one saddle at one site, by harmonic transition-state theory. Each takes its method's energies, and r²SCAN+rVV10's quantum vibrations of the atoms that the zero-point terms cover, with those under 50 cm⁻¹ raised to that. The spread is that of the methods with dispersion. It isn't the whole error, since tunnelling, other paths, anharmonic motion and the other atoms' entropy are left out. None is given where a barrier is too low for the theory, or from a molecule that the method binds by under 3kT. They haven't been checked against measurements, and aren't rates of growth or etching.", "tables": [{"of": "From the surface before the step over the saddle.", "rates": [{"celsius": 1100, "log10_per_second": {"r²SCAN+rVV10": 5.1, "CCSD(T) on a cluster": 4.7, "HSE06-D3(BJ)": 4.9, "rev-vdW-DF2": 5.6, "RPBE": 5.5, "ωB97M-V": 4.6}, "spread_in_decades": 1.0}, {"celsius": 1350, "log10_per_second": {"r²SCAN+rVV10": 6.3, "CCSD(T) on a cluster": 5.9, "HSE06-D3(BJ)": 6.2, "rev-vdW-DF2": 6.7, "RPBE": 6.7, "ωB97M-V": 5.8}, "spread_in_decades": 0.9}, {"celsius": 1600, "log10_per_second": {"r²SCAN+rVV10": 7.1, "CCSD(T) on a cluster": 6.8, "HSE06-D3(BJ)": 7.1, "rev-vdW-DF2": 7.5, "RPBE": 7.5, "ωB97M-V": 6.8}, "spread_in_decades": 0.7}]}, {"of": "Backwards from the path's end over the saddle.", "rates": [{"celsius": 1100, "log10_per_second": {"r²SCAN+rVV10": 6.5, "CCSD(T) on a cluster": 6.0, "HSE06-D3(BJ)": 6.3, "rev-vdW-DF2": 7.0, "RPBE": 6.9, "ωB97M-V": 5.8}, "spread_in_decades": 1.2}, {"celsius": 1350, "log10_per_second": {"r²SCAN+rVV10": 7.5, "CCSD(T) on a cluster": 7.0, "HSE06-D3(BJ)": 7.4, "rev-vdW-DF2": 7.9, "RPBE": 7.9, "ωB97M-V": 6.9}, "spread_in_decades": 1.0}, {"celsius": 1600, "log10_per_second": {"r²SCAN+rVV10": 8.2, "CCSD(T) on a cluster": 7.8, "HSE06-D3(BJ)": 8.1, "rev-vdW-DF2": 8.6, "RPBE": 8.5, "ωB97M-V": 7.7}, "spread_in_decades": 0.9}]}]}, "states": {"about": "All of these are r²SCAN+rVV10's, unless a key names another method. An atom's number is its place in the cell, and a bonded neighbour is any atom within about 1.3 times the sum of the covalent radii, which at a saddle can be a mere contact. Energies count from the surface before the step, with any arriving gas far away. An imaginary wavenumber is from DFT's curvature along a direction that the optimiser's model gave, so its size is a lower limit. Stiff vibrations are the harmonic ones above 1300 cm⁻¹, of the atoms around the reacting bonds alone. Atoms' moments are Hirshfeld's. A slab's gap and edges are those of the whole thin slab at its k-points, surface states and underside included, so they aren't the material's own. Those points omit Γ, so they can overstate even the slab's gap, and serve only to compare states. The dipole is the whole cell's, and is positive where its positive end is on top.", "in_order": [{"state": "the surface before the step", "is": "a minimum", "energy_eV": 0.0, "lengths_Å": {"H112–C8": 3.0, "N111–H112": 1.01}, "stiff_vibrations_per_cm": [1571, 2124, 3552, 3643], "bonded_neighbours_Å": {"C8": "Si6 1.84, Si9 1.84, Si26 1.84", "N111": "H113 1.01, H112 1.01, Si9 1.73", "H112": "N111 1.01"}, "bader_charges_e": {"C8": -2.3, "N111": -1.56, "H112": 0.39}, "moments_muB": {"cell": 1.0, "C8": 0.6}, "gap_eV": {"r²SCAN+rVV10": 1.79, "HSE06-D3(BJ)": 2.47}, "band_edges_from_the_vacuum_eV": {"r²SCAN+rVV10": {"highest_filled": -5.28, "lowest_empty": -3.5}, "HSE06-D3(BJ)": {"highest_filled": -5.67, "lowest_empty": -3.2}}, "dipole_e_Å": 0.12}, {"state": "the path's start", "is": "a minimum", "energy_eV": 0.0, "lengths_Å": {"H112–C8": 2.98, "N111–H112": 1.01}}, {"state": "the saddle", "is": "a saddle", "energy_eV": 2.23, "lengths_Å": {"H112–C8": 1.36, "N111–H112": 1.43}, "angles_deg": {"N111–H112–C8": 122}, "imaginary_wavenumber_per_cm": 2131, "stiff_vibrations_per_cm": [1541, 2199, 3441], "bonded_neighbours_Å": {"C8": "H112 1.36, Si9 1.84, Si6 1.85, Si26 1.86", "N111": "H113 1.02, Si9 1.77", "H112": "C8 1.36"}, "bader_charges_e": {"C8": -2.31, "N111": -1.32, "H112": 0.26}, "moments_muB": {"cell": 1.0, "N111": 0.48, "C8": 0.28}, "gap_eV": {"r²SCAN+rVV10": 1.24, "HSE06-D3(BJ)": 2.0}, "dipole_e_Å": -0.04}, {"state": "the path's end", "is": "a minimum", "energy_eV": 0.41, "lengths_Å": {"H112–C8": 1.1, "N111–H112": 3.13}, "stiff_vibrations_per_cm": [2140, 3018, 3434], "bonded_neighbours_Å": {"C8": "H112 1.10, Si6 1.86, Si9 1.86, Si26 1.88", "N111": "H113 1.02, Si9 1.75", "H112": "C8 1.10"}, "bader_charges_e": {"C8": -2.2, "N111": -1.22, "H112": 0.03}, "moments_muB": {"cell": 1.0, "N111": 0.77}, "gap_eV": {"r²SCAN+rVV10": 1.36, "HSE06-D3(BJ)": 2.2}, "dipole_e_Å": 0.03}]}, "structures": {"about": "Positions in Å of the reacting groups and the atoms that hold them, with the vacuum along +z. The slab is periodic in its plane, so two bonded atoms may be printed a cell apart. The minima and saddles are r²SCAN+rVV10's.", "the path's start": "Si6 6.23 2.52 13.34; C8 6.12 4.35 13.18; Si9 4.45 5.08 13.40; Si26 7.12 5.04 11.80; N111 3.79 4.62 14.92; H112 4.26 3.92 15.47; H113 3.38 5.32 15.51", "the saddle": "Si6 6.21 2.50 13.32; C8 6.16 4.34 13.25; Si9 4.47 5.06 13.28; Si26 7.15 5.05 11.84; N111 4.45 4.52 14.97; H112 5.81 4.47 14.56; H113 4.29 5.28 15.63", "the path's end": "Si6 6.22 2.52 13.33; C8 6.20 4.39 13.31; Si9 4.46 5.06 13.34; Si26 7.11 5.04 11.80; N111 3.65 4.62 14.83; H112 6.72 4.74 14.21; H113 4.25 4.81 15.64"}, "run_times": ["relaxations with the learned potential PET-MAD and D3(BJ) (113 atoms): 35 s on 8 vCPUs (AMD EPYC).", "search for the step's paths with the learned potential PET-MAD and D3(BJ) (113 atoms): 482 s on 16 vCPUs (AMD EPYC).", "r²SCAN+rVV10 relaxation in our DFT code, with the learned potential PET-MAD choosing the steps (113 atoms): 174 s on 16 vCPUs (Intel Xeon 6975P-C).", "r²SCAN+rVV10 single point in our DFT code, with a search for lower electronic states, 4 runs (113 atoms): 107 to 353 s each on 16 vCPUs (AMD EPYC, Intel Xeon).", "r²SCAN+rVV10 search for saddles and their ends in our DFT code, with the learned potential PET-MAD choosing the steps (113 atoms): 980 s on 16 vCPUs (Intel Xeon).", "rev-vdW-DF2 single point in our DFT code, with a search for lower electronic states (113 atoms): 79 s on 16 vCPUs (AMD EPYC).", "RPBE single point in our DFT code, with a search for lower electronic states (113 atoms): 64 s on 16 vCPUs (Intel Xeon).", "HSE06-D3(BJ) single point in our DFT code, with a search for lower electronic states (113 atoms): 368 s on 16 vCPUs (Intel Xeon).", "ωB97M-V single point in our DFT code, with a search for lower electronic states (113 atoms): 1,184 s on 16 vCPUs (Intel Xeon).", "rev-vdW-DF2 single points on 2 structures in our DFT code, with a search for lower electronic states (113 atoms): 298 s on 16 vCPUs (Intel Xeon).", "RPBE single points on 2 structures in our DFT code, with a search for lower electronic states (113 atoms): 260 s on 16 vCPUs (Intel Xeon).", "HSE06-D3(BJ) single points on 2 structures in our DFT code, with a search for lower electronic states (113 atoms): 703 s on 16 vCPUs (Intel Xeon).", "ωB97M-V single points on 2 structures in our DFT code, with a search for lower electronic states (113 atoms): 2,541 s on 16 vCPUs (AMD EPYC).", "r²SCAN+rVV10 force constants by finite differences in our DFT code, 3 runs (113 atoms): 730 to 1,102 s each on 16 vCPUs (AMD EPYC, Intel Xeon).", "single points of a molecule or a capped cluster in HSE06-D3(BJ), ωB97M-V, r²SCAN+rVV10, in a triple-zeta basis, in our DFT code, 3 runs (15 atoms): 16 to 49 s each on 8 vCPUs (Intel Xeon).", "CCSD(T) of a molecule or a capped cluster in a triple-zeta basis, with MP2 in a quadruple-zeta one, in our DFT code, 3 runs (15 atoms): 271 to 377 s each on 8 vCPUs (Intel Xeon)."]}